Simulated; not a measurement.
{"material": "amorphous SiO₂/largely crystalline HfO₂ with an oxide layer of 50% Ca and 50% Y", "family": "dipole layers between amorphous silica and largely crystalline hafnia", "design": {"dopant": "Ca", "codopant": "Y", "share": 50}, "added_cations_1e14_per_cm2": {"Ca": 3.63, "Y": 3.63}, "method": "Learned potentials made this structure. NEP89 quenched the two films, and PET-MAD relaxed them, and then, with every mass set to 25 u, melted the middle of the stack at 5000 K, held it at 3200 K for 4.5 ps, cooled it to 1400 K in 9 ps and then to 100 K, and relaxed it. r²SCAN at 500 eV (PAW, Γ point, dipole correction) then relaxed it for up to 12 steps, towards 0.12 eV/Å. Atoms tagged 0 stayed where the potentials put them, and those tagged 2 moved as one body. The undoped stacks' and crystalline oxides' values were calculated beforehand in the DFT code, with the same PAW files. A threshold shift is the vacuum step of a blank, which is the same stack with a layer of HfO₂, less this stack's.", "check_against_measurements": "This method missed its check: for six elements, differences between mean shifts were 0.32 V off, where 0.25 was allowed and predicting no change gives 0.44. That supports a large change's direction, and not its size. The other quantities are unchecked. No measured shift was compared for Ca. Measured with Y alone, in other stacks: −0.14 V for 0.1 nm of its oxide, and −0.22 V for 0.7 nm (Zheng et al., IEEE Transactions on Electron Devices, 2022).", "limits": "There is no silicon channel, gate metal or fixed charge, and the layer was put at the interface by hand. The potentials have no explicit long-range electrostatics. PET-MAD's energies favour large dipoles more than r²SCAN's do, so it probably exaggerates differences between layers. The slab's free faces can set its gap. The melt's height is fixed by an assumed volume for each oxide, which the added thickness mostly repeats.", "note": "This is one small glass. Its step scatters from glass to glass by 0.6 to 1.2 V, depending on the layer, so only the mean of many is a prediction. A state's shares are as the DFT code divides it among the atoms, and another division would give other shares.", "zero_of_the_shifts": "The blank only adds HfO₂ to HfO₂, which should shift nothing, yet its vacuum step lies 0.26 ± 0.05 V from that of the stack with no layer, for an unknown cause. So the zero of these shifts is unsure by about that much, and those from the blank were mostly more negative than the measured ones.", "threshold_shift_of_all_cells_V": {"mean": -0.735, "standard_error": 0.08, "cells": 128, "mean_from_the_stack_with_no_layer": -0.47}, "r2SCAN": {"vacuum_step_hafnia_less_silica_eV": -0.569, "slab_gap_eV": 4.179, "highest_filled_state_shares": {"O": 0.96, "Si": 0.0, "Hf": 0.04, "Y": 0.0, "Ca": 0.0}, "lowest_empty_state_shares": {"O": 0.56, "Si": 0.05, "Hf": 0.28, "Y": 0.07, "Ca": 0.03}, "threshold_shift_V": -1.121, "largest_force_left_eV_per_angstrom": 0.072, "dopants": {"Ca": {"effective_coordination_number": 5.3, "oxygen_bond_angstrom": 2.44, "share_of_its_oxygens_on_Si": 0.5, "share_of_its_oxygens_on_Hf": 0.62}, "Y": {"effective_coordination_number": 4.87, "oxygen_bond_angstrom": 2.224, "share_of_its_oxygens_on_Si": 0.58, "share_of_its_oxygens_on_Hf": 0.68}}, "Si_O_Si_bridges": 39, "oxygens_on_one_Si": 18, "O_O_bonds": 0}, "structure_from_the_learned_potentials": {"cell_angstrom": [10.5, 10.5, 29.0], "elements": "O O O O O O O O O Si O O Si Si O Si Si Si O O O O O O O Si O O O O O Si O O O O O O O O O O Si Si Si O Si O O O Si O O O Si Si O O Si Si Si O Si O Si Si O O Si O Si Si O Hf O O O O O O O Hf Hf O O O Hf Hf O Hf O O O Hf Hf O Hf O O O Hf O O O O O O Hf O O O O Hf O O Hf O Hf Hf O O O O Hf O Hf O O O O O Hf O Hf Hf O Hf Hf O Hf O Hf O O O Y Y Ca O O Ca O Ca Y O O O Y Ca O O O", "tags": "100100010010101110101101110110001101111000110010000000101110111110110000222121121221112121122211111112121211212221111122122112111222221221222122111111111111111111", "positions_angstrom": [[2.604, 2.346, 10.376], [7.977, 2.748, 6.964], [0.426, 9.484, 7.546], [1.963, 0.142, 12.96], [2.584, 2.646, 5.837], [4.185, 0.449, 6.298], [9.515, 9.741, 5.36], [1.689, 5.674, 10.018], [2.039, 4.202, 7.863], [7.746, 1.691, 8.16], [10.056, 9.66, 12.288], [6.371, 1.012, 7.703], [2.5, 0.909, 9.61], [0.568, 9.525, 5.92], [5.353, 7.845, 12.906], [5.358, 5.196, 9.756], [0.846, 7.002, 13.671], [9.56, 9.828, 8.334], [5.762, 9.214, 10.74], [1.297, 8.131, 5.423], [8.643, 5.942, 10.251], [3.957, 0.283, 9.866], [8.597, 4.931, 5.723], [7.825, 8.273, 11.742], [7.581, 2.298, 9.635], [3.574, 3.142, 11.431], [0.085, 3.268, 6.335], [3.894, 7.964, 15.944], [5.798, 6.499, 10.691], [8.351, 9.051, 7.579], [9.152, 0.88, 8.164], [5.559, 10.349, 6.956], [4.409, 2.077, 12.391], [0.267, 5.738, 12.819], [2.138, 6.81, 7.598], [1.47, 10.38, 10.473], [9.466, 9.291, 9.848], [7.03, 2.722, 12.165], [2.594, 4.091, 12.267], [9.245, 4.48, 8.307], [2.243, 1.184, 7.989], [7.773, 6.522, 7.674], [6.237, 7.866, 11.559], [1.118, 9.679, 11.929], [9.147, 3.828, 6.798], [1.614, 5.299, 5.54], [5.891, 2.141, 13.149], [8.038, 7.598, 5.337], [1.598, 0.23, 5.587], [6.657, 4.666, 8.934], [1.607, 3.85, 6.345], [4.051, 5.562, 8.856], [10.165, 6.702, 6.703], [6.602, 9.758, 5.816], [8.15, 2.107, 11.145], [1.216, 6.734, 6.263], [1.115, 9.657, 15.302], [4.27, 3.794, 19.302], [4.526, 9.258, 9.659], [2.69, 1.112, 6.42], [5.383, 2.686, 18.914], [1.501, 8.123, 12.522], [8.764, 9.528, 11.296], [3.462, 8.206, 10.174], [1.825, 0.428, 14.577], [8.066, 5.465, 8.854], [4.742, 4.076, 10.774], [9.546, 2.867, 11.361], [8.619, 6.443, 6.301], [5.19, 9.317, 8.188], [2.451, 5.576, 8.611], [8.099, 9.102, 5.967], [5.64, 4.051, 21.846], [4.17, 7.552, 23.233], [2.875, 2.305, 23.608], [1.074, 8.099, 17.487], [5.317, 9.301, 23.658], [7.904, 4.901, 17.514], [5.85, 2.962, 14.537], [8.17, 4.053, 21.656], [9.672, 3.114, 18.664], [6.757, 5.801, 22.136], [1.506, 2.305, 22.133], [1.822, 2.219, 20.001], [1.548, 5.826, 20.005], [9.447, 6.097, 19.433], [1.507, 9.303, 22.131], [6.719, 4.114, 15.97], [0.068, 2.301, 23.66], [2.663, 0.447, 19.557], [6.782, 2.789, 19.709], [2.876, 9.306, 23.606], [2.874, 5.808, 23.607], [4.17, 0.552, 23.236], [8.344, 4.344, 19.47], [1.734, 3.165, 17.546], [10.22, 2.522, 16.896], [5.414, 5.66, 16.054], [3.36, 0.298, 15.128], [8.245, 9.302, 15.102], [2.296, 4.098, 19.222], [2.92, 7.553, 21.648], [1.548, 9.33, 20.027], [5.315, 5.801, 23.658], [2.293, 0.562, 17.576], [8.124, 5.804, 23.612], [6.819, 5.833, 19.994], [2.64, 9.184, 16.82], [0.39, 4.054, 21.846], [6.101, 10.285, 16.761], [0.391, 7.554, 21.845], [0.068, 9.303, 23.658], [9.421, 7.553, 23.238], [9.61, 0.528, 16.738], [6.864, 9.262, 20.027], [9.781, 9.079, 16.25], [3.176, 4.037, 15.315], [3.497, 5.924, 16.028], [4.169, 4.051, 23.236], [8.17, 0.553, 21.654], [5.546, 2.841, 17.278], [8.126, 2.305, 23.613], [8.172, 7.552, 21.654], [9.212, 5.854, 16.135], [3.08, 5.69, 17.905], [6.758, 2.304, 22.138], [3.744, 9.155, 18.63], [0.026, 4.373, 15.854], [10.301, 7.351, 14.885], [2.92, 0.554, 21.65], [5.642, 0.554, 21.846], [9.423, 0.552, 23.237], [0.391, 0.553, 21.842], [1.505, 5.805, 22.132], [0.526, 7.619, 19.428], [5.317, 2.302, 23.663], [6.758, 9.303, 22.136], [5.648, 9.741, 18.548], [5.644, 7.552, 21.845], [9.42, 4.052, 23.24], [8.126, 9.306, 23.611], [7.874, 7.555, 19.288], [2.918, 4.053, 21.652], [0.067, 5.804, 23.661], [2.175, 6.326, 14.348], [3.43, 2.224, 16.434], [7.476, 0.765, 15.484], [3.191, 6.566, 11.606], [4.668, 1.173, 19.087], [8.347, 2.744, 15.975], [4.456, 9.971, 12.908], [8.102, 0.489, 11.38], [4.597, 6.563, 19.445], [10.329, 4.828, 10.845], [6.124, 7.792, 18.123], [1.238, 1.888, 14.959], [9.474, 8.737, 19.305], [1.418, 4.06, 14.112], [6.386, 7.812, 15.766], [8.665, 7.558, 17.124], [7.795, 5.536, 14.931], [6.2, 0.621, 13.607]]}, "structure_after_r2SCAN": {"cell_angstrom": [10.5, 10.5, 29.0], "elements": "O O O O O O O O O Si O O Si Si O Si Si Si O O O O O O O Si O O O O O Si O O O O O O O O O O Si Si Si O Si O O O Si O O O Si Si O O Si Si Si O Si O Si Si O O Si O Si Si O Hf O O O O O O O Hf Hf O O O Hf Hf O Hf O O O Hf Hf O Hf O O O Hf O O O O O O Hf O O O O Hf O O Hf O Hf Hf O O O O Hf O Hf O O O O O Hf O Hf Hf O Hf Hf O Hf O Hf O O O Y Y Ca O O Ca O Ca Y O O O Y Ca O O O", "tags": "100100010010101110101101110110001101111000110010000000101110111110110000222121121221112121122211111112121211212221111122122112111222221221222122111111111111111111", "positions_angstrom": [[2.693, 2.415, 10.302], [7.977, 2.748, 6.964], [0.426, 9.484, 7.546], [1.965, 0.422, 12.83], [2.584, 2.646, 5.837], [4.185, 0.449, 6.298], [9.515, 9.741, 5.36], [1.664, 5.712, 9.991], [2.039, 4.202, 7.863], [7.746, 1.691, 8.16], [10.105, 9.776, 12.253], [6.371, 1.012, 7.703], [2.555, 0.967, 9.583], [0.568, 9.525, 5.92], [5.532, 7.855, 12.951], [5.378, 5.238, 9.749], [1.03, 7.275, 13.537], [9.56, 9.828, 8.334], [5.774, 9.226, 10.752], [1.297, 8.131, 5.423], [8.64, 5.96, 10.244], [3.991, 0.313, 9.86], [8.597, 4.931, 5.723], [7.892, 8.321, 11.721], [7.567, 2.335, 9.608], [3.619, 3.2, 11.385], [0.085, 3.268, 6.335], [4.154, 8.402, 15.536], [5.83, 6.548, 10.663], [8.351, 9.051, 7.579], [9.152, 0.88, 8.164], [5.559, 10.349, 6.956], [4.431, 2.169, 12.386], [0.433, 5.988, 12.732], [2.138, 6.81, 7.598], [1.458, 10.5, 10.376], [9.501, 9.283, 9.839], [7.084, 2.769, 12.128], [2.61, 4.183, 12.136], [9.245, 4.48, 8.307], [2.243, 1.184, 7.989], [7.773, 6.522, 7.674], [6.311, 7.893, 11.548], [1.157, 9.885, 11.858], [9.147, 3.828, 6.798], [1.614, 5.299, 5.54], [5.928, 2.17, 13.083], [8.038, 7.598, 5.337], [1.598, 0.23, 5.587], [6.657, 4.666, 8.934], [1.607, 3.85, 6.345], [4.051, 5.562, 8.856], [10.165, 6.702, 6.703], [6.602, 9.758, 5.816], [8.182, 2.149, 11.094], [1.216, 6.734, 6.263], [1.27, 10.025, 15.225], [4.576, 4.277, 19.032], [4.544, 9.286, 9.668], [2.69, 1.112, 6.42], [5.673, 3.157, 18.664], [1.652, 8.377, 12.408], [8.814, 9.582, 11.279], [3.475, 8.223, 10.122], [1.935, 0.767, 14.429], [8.066, 5.465, 8.854], [4.813, 4.124, 10.781], [9.577, 2.908, 11.285], [8.619, 6.443, 6.301], [5.19, 9.317, 8.188], [2.451, 5.576, 8.611], [8.099, 9.102, 5.967], [5.987, 4.562, 21.503], [4.518, 8.063, 22.89], [3.222, 2.816, 23.265], [1.438, 8.392, 17.247], [5.664, 9.812, 23.316], [8.13, 5.204, 17.205], [5.976, 3.015, 14.471], [8.517, 4.564, 21.313], [10.02, 3.59, 18.435], [7.104, 6.312, 21.794], [1.853, 2.816, 21.79], [2.123, 2.722, 19.671], [1.894, 6.345, 19.63], [9.728, 6.593, 19.111], [1.855, 9.814, 21.788], [7.014, 4.41, 15.645], [0.416, 2.812, 23.317], [2.908, 0.945, 19.229], [7.081, 3.244, 19.45], [3.223, 9.817, 23.263], [3.221, 6.319, 23.264], [4.518, 1.063, 22.893], [8.643, 4.806, 19.152], [2.114, 3.562, 17.21], [10.521, 2.877, 16.69], [5.778, 6.032, 15.687], [3.504, 0.621, 14.88], [8.543, 9.657, 15.057], [2.616, 4.572, 18.842], [3.268, 8.065, 21.306], [1.763, 9.831, 19.692], [5.662, 6.312, 23.316], [2.579, 0.976, 17.266], [8.472, 6.316, 23.269], [7.118, 6.331, 19.646], [2.935, 9.558, 16.573], [0.737, 4.565, 21.504], [6.248, 10.833, 16.513], [0.738, 8.065, 21.503], [0.416, 9.814, 23.316], [9.768, 8.064, 22.896], [9.853, 0.935, 16.622], [7.244, 9.761, 19.659], [10.022, 9.447, 16.34], [3.538, 4.401, 15.037], [3.875, 6.312, 15.674], [4.516, 4.562, 22.894], [8.518, 1.064, 21.311], [5.855, 3.299, 17.048], [8.474, 2.816, 23.27], [8.519, 8.063, 21.311], [9.442, 6.194, 15.829], [3.444, 6.117, 17.539], [7.105, 2.815, 21.796], [4.008, 9.59, 18.372], [0.282, 4.739, 15.724], [10.557, 7.671, 14.763], [3.267, 1.065, 21.307], [5.99, 1.065, 21.503], [9.77, 1.063, 22.894], [0.739, 1.064, 21.499], [1.853, 6.316, 21.79], [0.8, 8.064, 19.146], [5.664, 2.813, 23.32], [7.106, 9.814, 21.793], [5.9, 10.228, 18.286], [5.992, 8.063, 21.502], [9.768, 4.564, 22.897], [8.473, 9.817, 23.268], [8.104, 8.017, 18.88], [3.265, 4.565, 21.309], [0.415, 6.315, 23.318], [2.43, 6.627, 14.094], [3.867, 2.562, 16.123], [7.784, 1.102, 15.252], [3.174, 6.595, 11.523], [4.931, 1.654, 18.815], [8.656, 3.084, 15.68], [4.513, 9.893, 13.095], [8.134, 0.531, 11.313], [4.818, 7.07, 19.177], [10.339, 4.901, 10.883], [6.317, 8.277, 17.829], [1.374, 2.234, 14.786], [9.774, 9.209, 18.514], [1.657, 4.373, 14.056], [6.695, 8.178, 15.44], [8.709, 7.801, 16.808], [8.13, 5.734, 14.558], [6.266, 0.659, 13.525]]}, "run_times": ["melt and quench of 2 cells with the learned potential PET-MAD, 64 runs (162 atoms): 2,284 to 5,014 s each on 4 vCPUs (AMD EPYC, Intel Xeon).", "r²SCAN relaxation, 128 runs (162 atoms): 101 to 951 s each on 16 vCPUs (AMD EPYC, Intel Xeon).", "HSE06 single point, 4 runs (162 atoms): 421 to 576 s each on 16 vCPUs (AMD EPYC)."]}